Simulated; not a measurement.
{"formula": "La3Ni4Zn4", "space_group": "Immm", "property": "orbital make-up of the electronic states", "method": {"name": "r²SCAN, with Löwdin's projections of the states", "program": "our DFT code", "known_error": "In our tests on 61 crystals, our DFT code and VASP agreed within 0.05 eV on a centre and 1 point on a share nine times in ten, but another choice of orbitals often changes a share by 10 to 60% of itself, and typically moves a centre by 0.1 eV, or by 0.3 for an early metal's d and 0.7 for a metal's p."}, "notes": ["Our DFT code projects the states on free atoms' orbitals, made orthogonal by Löwdin's method, and our own script averages over energy, so counts and shares are approximate.", "A shell's centre is the mean energy of the middle 80% of its filled states, over all its element's atoms, and its marks are the means around their 10% and 90% points. Its count includes its share of the bonds, so a formally empty shell has one too.", "In our tests against measurement (in arXiv:1505.05245 and arXiv:2007.11150), r²SCAN put the d states of Zn and Cd 1.6 to 3.2 eV too high.", "Energies are from the Fermi level, and states are counted down to −12 eV, or −17 for La 5d and Zn 3d. A shell may have gaps between its marks, so its centre is a mean and needn't be a level. Weight in a distant band can pull a mark far out, and the centre too.", "Densities of states are of both spins, and are converged to about 5%, except beside narrow peaks and in dips. Those at the Fermi level are averaged over about 0.1 eV, so beside a steep edge they take in its tail.", "The rest of the states lies in shells that aren't named, such as most elements' outer s, or in no orbital, as between the atoms. Most metals' empty p shells aren't projected on, so their neighbours' counts and shares take in part of that weight.", "The d shell of La is wide enough to take in part of the neighbours' states, so its weight in the filled states and at the Fermi level can be too high.", "The f shell of La is empty in the free atom, so its count is mixed in from other states, and its weight in the filled states and at the Fermi level depends much on the projection."], "values": {"filled_shells": {"La 5d": {"electrons_per_atom": 2.7, "centre_eV": -2.39, "lower_mark_eV": -5.3, "upper_mark_eV": -0.4}, "La 4f": {"electrons_per_atom": 0.2, "centre_eV": -1.46, "lower_mark_eV": -3.5, "upper_mark_eV": -0.2}, "Ni 3d": {"electrons_per_atom": 9.0, "centre_eV": -1.68, "lower_mark_eV": -2.5, "upper_mark_eV": -1.0}, "Zn 3d": {"electrons_per_atom": 9.9, "centre_eV": -7.3, "lower_mark_eV": -7.6, "upper_mark_eV": -7.1}}, "states_at_the_fermi_level_per_eV_per_atom": 0.57, "mean_states_per_eV_per_atom_in_ranges_from_the_fermi_level": {"−1.5 to 0 eV": 1.16, "−0.3 to 0 eV": 0.61, "0 to 0.3 eV": 0.62, "0 to 1.5 eV": 0.66}, "shares_at_the_fermi_level_percent": {"La 5d": 37, "Ni 3d": 23, "La 4f": 5, "Zn 3d": 1, "the rest": 34}, "states_at_the_fermi_level_per_eV_per_atom_of_its_element": {"La 5d": 0.76, "La 4f": 0.11, "Ni 3d": 0.36, "Zn 3d": 0.009}}, "structure": {"cell": {"a": 4.025, "b": 7.252, "c": 13.829}, "sites": [["La", "2a", 0, 0, 0], ["La", "4j", 0.5, 0, 0.3731], ["Ni", "4h", 0, 0.1861, 0.5], ["Ni", "4i", 0, 0, 0.2194], ["Zn", "8l", 0, 0.3141, 0.3274]], "relaxed_in": "r²SCAN", "starting_structure": "a calculated one from the Alexandria database"}, "ground_state": {"method": "r²SCAN", "program": "our DFT code", "energy_above_hull_meV_per_atom": 50, "magnetic_order": "none"}, "notes_on_the_results": {"notes": ["Within 1.5 eV of the Fermi level the density of states, per eV and atom and averaged over about 0.1 eV, is highest (3.85) at −1.45 eV. It stays above half of that from −2.18 to −1.23 eV, which reaches beyond those 1.5 eV. Within 1.5 eV of the Fermi level it is lowest (0.50) at −0.80 eV."]}, "run_times": {"this_property": ["Our DFT code, r²SCAN single point with density of states (11 atoms, 9×9×9 k-mesh, 17×17×17 k-mesh for the density of states): 74 s on 16 vCPUs (AMD EPYC)."]}}